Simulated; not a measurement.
{"formula": "WS2", "space_group": "R3m", "property": "phonon-limited carrier mobility", "of": {"carriers": "electrons"}, "method": {"name": "Iterated Boltzmann equation with all phonons and electron–phonon matrix elements in PBEsol at the structure given, dipoles and quadrupoles included, on bands that our own script fitted to HSE06's, with spin–orbit coupling in the bands but not in the permittivities", "program": "ABINIT 10.8.3, and our DFT code for HSE06's bands", "known_error": "It leaves out defects, dopants, polarons and two-phonon scattering, and our tests, in which ten mobilities came out 0.7 to 3.2 times those measured, had no run so far from convergence. None of those ten was across layers, where GaSe's electrons got 5 to 6.5 times their measured mobility."}, "notes": ["Values without an axis are means over directions.", "The remaining notes are on the crystal's structure and ground state.", "The gap in r²SCAN+rVV10 is typically 20 to 30% too narrow, by our tests.", "With spin–orbit coupling a gap in r²SCAN+rVV10 is usually too narrow, so it needn't be nearer the real one than the gap without."], "caution": "Some of these results are doubtful; see the notes after them.", "values": {"drift_mobility_300K_cm2_per_V_s": 1400, "drift_mobility_by_axis_300K_cm2_per_V_s": {"a": 1300, "c": 1400}, "weighted_mobility_300K_cm2_per_V_s": 1700, "diffusion_coefficient_300K_cm2_per_s": 36, "momentum_relaxation_time_300K_fs": 420, "acoustic_branches_share_of_resistance_to_nearest_5_percent": null, "conductivity_mass_300K_in_electron_masses": 0.55, "density_of_states_mass_of_all_valleys_300K_in_electron_masses": 1.2, "effective_density_of_states_300K_1e19_per_cm3": 3.2, "modelled_seebeck_coefficient_at_1e18_per_cm3_300K_microvolt_per_K": -430, "modelled_highest_power_factor_300K_microwatt_per_cm_K2": 120, "electronic_permittivity": 10.0, "static_permittivity": 10.1}, "structure": {"cell": {"a": 3.172, "c": 18.713}, "sites": [["W", "3a", 0, 0, 0], ["S", "3a", 0, 0, 0.2499], ["S", "3a", 0, 0, 0.4168]], "relaxed_in": "r²SCAN+rVV10", "starting_structure": "a measured one from the Crystallography Open Database"}, "ground_state": {"method": "r²SCAN+rVV10", "program": "our DFT code", "energy_above_hull_meV_per_atom": 0, "magnetic_order": "none"}, "notes_on_the_results": {"notes": ["The mobility isn't shown to be converged with the carriers' mesh of wavevectors.", "Its two meshes differ by a factor of 1.5 or more, so the mobility and what follows from it may be far off.", "The power factor isn't converged with the carriers' mesh of wavevectors.", "The electrons lie in six valleys near k = (0.17, 0.17, 0) in the cell's reciprocal vectors. The band's next minimum is 0.14 eV further from the gap, in six valleys near k = (0.34, 0.34, 0) in the cell's reciprocal vectors. The valleys' places and number are PBEsol's.", "The acoustic phonons (the three lowest branches) cause about 30% of the resistance, as found by a run with them alone.", "The permittivities are PBEsol's, with its gap widened by 0.55 eV, as much as HSE06 widens it between PBEsol's edges. The atoms' motion adds next to nothing to the permittivity, so the optical phonons set up almost no electric field.", "The Seebeck coefficient and the power factor are from a model with these carriers alone, in which the conductivity is a power of the energy, fitted to the Boltzmann equation's solution. The power factor is the highest within the doping that the model covers, at about 2 × 10¹⁹ per cm³. The model leaves out scattering by dopants, screening by their carriers, and phonon drag. In our tests on 19 samples of seven crystals, within the doping that it covers, it gave 0.3 to 1.4 times the measured Seebeck coefficients, and typically 0.8 times. It gave 1.2 to 6 times four measured power factors. With a third as many wavevectors the power factor is 69% higher, so it isn't converged and is probably too high.", "With PBEsol's own bands (conductivity mass 0.58 mₑ) and electronic permittivity (11.2), the mobility would be about the same. With a third as many wavevectors for the carriers, the mobility is 75% higher, so the value isn't converged. That is for the mean. The coarser mesh gives 2,700 in the basal plane and 1,700 along c, so the mobility isn't converged in the basal plane. That coarser mesh, or one like it, gave the acoustic phonons' share and the values on PBEsol's own bands, which may be far off, so the share isn't among the values.", "The phonon that bends the layers is hard to interpolate, and its speed wasn't corrected, so the scattering by it may be wrong."]}, "run_times": {"this_property": ["ABINIT, PBEsol search for band valleys with its ground state (3 atoms, bands with spin–orbit coupling): 6.8 min on 32 vCPUs (Intel Xeon).", "ABINIT, PBEsol DFPT electron–phonon coupling with its ground state and iterative Boltzmann mobilities (3 atoms, 5×5×5 q-mesh, k-meshes up to 34×34×34 near the band edge, bands with spin–orbit coupling): 43 min on 60 vCPUs (AMD EPYC)."]}}